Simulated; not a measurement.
{"formula": "K2Hf(PO4)2", "space_group": "P-3", "property": "band gap under pressure", "method": {"name": "r²SCAN, from cells of slightly less and more volume with the shape and atoms relaxed, at 0 K", "program": "dft", "known_error": "In our tests of r²SCAN on nine mostly stiff crystals without moments, the gap's dE/d ln V was on average 1.0 eV from the measured one and its dE/dP 7 meV per GPa, though a soft crystal's error per GPa can be many times that."}, "notes": ["The slopes leave out spin–orbit coupling, which can change them.", "The remaining notes are on the crystal's structure and ground state.", "The gap in r²SCAN is typically 20 to 30% too narrow, by our tests."], "caution": "Some of these results are doubtful; see the notes after them.", "values": {"gap_slope_with_pressure_meV_per_GPa": 94.7, "gap_slope_with_log_volume_eV": -4.02, "least_direct_gap_slope_with_log_volume_eV": null, "hydrostatic_bulk_modulus_GPa": 42.4}, "structure": {"cell": {"a": 5.154, "c": 9.026}, "sites": [["K", "2d", "1/3", "2/3", 0.3495], ["Hf", "1a", 0, 0, 0], ["P", "2d", "1/3", "2/3", 0.8069], ["O", "2d", "1/3", "2/3", 0.6396], ["O", "6g", 0.0867, 0.3599, 0.8661]], "relaxed_in": "r²SCAN", "starting_structure": "a calculated one, made by putting other elements into a structure from the Materials Project or the Crystallography Open Database and relaxing it with the learned potential PET-OMat"}, "ground_state": {"method": "r²SCAN", "program": "dft", "energy_above_hull_meV_per_atom": 0, "band_gap_eV": 5.76, "band_gap_with_spin_orbit_eV": 5.75, "magnetic_order": "none"}, "notes_on_the_results": {"notes": ["With 2% less and more volume (steps of 0.02 in ln V), and the shape and atoms relaxed, the pressure changes by +0.88 and −0.82 GPa, which is a bulk modulus of 42.4 GPa. Each 1% of volume changes a by 0.44% and c by 0.11%.", "The r²SCAN gap changes by +77 meV when squeezed and by −84 meV when stretched, so dE/d ln V is −4.02 eV and dE/dP is 94.7 meV per GPa.", "The least direct gap changes by +75 meV when squeezed and by −87 meV when stretched. Those make no single slope. The squeezed side alone gives a dE/d ln V of −3.74 eV and the stretched side −4.37, and neither counts as a result."]}, "run_times": {"this_property": ["r²SCAN relaxation in a fixed cell, 5 runs (13 atoms, 196 k-points): from 10 s (2 steps) to 21 s (6 steps) on 16 vCPUs (Intel Xeon), summing to 73 s.", "r²SCAN single point with band energies, 3 runs (13 atoms, 48 k-points, bands at 48 k-points): 20 to 39 s each on 4 vCPUs (Intel Xeon), summing to 98 s.", "Together these used 26 vCPU-minutes."]}}